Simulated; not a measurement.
{"title": "The residual resistivity of Ni2Al3 (D513) with vacancies on sites of Al, 6.0 for each 100 of all its sites, which is 10% of its Al sites", "composition, at.%": {"Al": 57.4, "Ni": 42.6}, "the perfect crystal": "Ni2Al3 (D513), P-3m1 (164)", "series": ["The residual resistivity of Ni2Al3 (D513) with vacancies on sites of Al", "The residual resistivity of Ni2Al3 (D513) with defects, about 6 for each 100 of all the crystal's sites", "The residual resistivity of aluminides with vacancies on sites of Al, about 6 for each 100 of all the crystal's sites"], "method": "The Kubo–Greenwood formula, summed by our own script on the levels and velocities of plane-wave PAW DFT in VASP 6.6.1, in r²SCAN, PBEsol and LDA, all on structures that PBEsol relaxed at 400 eV on 2×2×2 k-points. Each method has one self-consistent run on each cell, on 8 other inequivalent k-points, at 400 eV, with a Gaussian smearing of 0.1 eV and the PBE PAW datasets Al and Ni. These cells have no spin, since PBEsol, begun with parallel moments, had kept none over 0.15 μB by the end of its relaxation, though its iterations can lose weak ones. A periodic cell conducts perfectly by itself, so each one's conductivity, as a mean over directions, was summed with an added scattering rate η of 0.1 to 0.5 eV (a Lorentzian's half width), and fitted to 1/(ρ + aη) + cη. The result is the cells' mean ρ, and the extrapolation is our own. The atoms are at rest, so it leaves out phonons, as well as grain boundaries, surfaces, spin–orbit coupling and localisation beyond the cell.", "structures found by": "Three supercells of different shapes each had 120 Al and 80 Ni sites. In each, 12 random Al atoms were taken out. Each cell was shaken and relaxed on the learned potential PET-MAD, and PBEsol then relaxed its atoms and its cell. The disorder is frozen in, and wasn't annealed. We didn't calculate whether the crystal would hold so much, or would hold it in this form, so a real film may instead have other defects, clusters or a second phase.", "our tests": "We compared about 680 of our results with about 3 defects for each 100 sites, in PBEsol, with the dilute limit by another method and program, which they needn't match exactly. In hosts with ample carriers, about 530 defects with no spin gave a median of 0.99 times that limit, with four fifths between 0.78 and 1.22 times, and all between 0.3 and 2.5. Another 70 weak scatterers, whose limit is under 5 µΩ·cm, gave 0.8 to 2.3 times, and 34 that were run with spin 0.2 to 1.9. In semimetals and other hosts with few carriers, 46 gave 0.1 to 3.3 times. That leaves out the cases that we call unresolved and ten whose guests lay in another place, and no larger amount was compared. The functionals share these errors, so their spread is no bound on them.", "lab check": "This method narrowly passed its lab check on crystals. r²SCAN (or PBEsol, for three with moments) was off by a factor of 1.32 on average, where our limit for passing is 1.35, against the measured residual resistivities of 21 crystals with 2 to 26% of vacancies or solutes. It gave 0.6 to 1.3 times the measured value, but 3.5 times for one nitride whose perfect crystal is unstable. It put in the right order all ten pairs that differ only in amount, and whose measured values differ by over 20%. None had interstitials or exchanged atoms, and none was of NiAl, TiN, Ru, Mo, Rh or Ir.", "results": {"r²SCAN": {"the residual resistivity, in µΩ·cm": 56.4, "the same from each cell alone, µΩ·cm": [54.3, 58.6, 56.4], "the same from η of 0.2 to 0.6 eV, µΩ·cm": 59.3, "the same for the perfect crystal, which should give zero, µΩ·cm": 0.9, "states at the Fermi level, per eV and atom": 0.35, "the perfect crystal's states there": 0.25}, "PBEsol": {"the residual resistivity, in µΩ·cm": 52.8, "the same from each cell alone, µΩ·cm": [50.8, 55.0, 52.6], "the same from η of 0.2 to 0.6 eV, µΩ·cm": 55.6, "the same for the perfect crystal, which should give zero, µΩ·cm": 1.0, "states at the Fermi level, per eV and atom": 0.37, "the perfect crystal's states there": 0.28}, "LDA": {"the residual resistivity, in µΩ·cm": 52.2, "the same from each cell alone, µΩ·cm": [50.2, 54.5, 51.7], "the same from η of 0.2 to 0.6 eV, µΩ·cm": 54.8, "the same for the perfect crystal, which should give zero, µΩ·cm": 1.0, "states at the Fermi level, per eV and atom": 0.37, "the perfect crystal's states there": 0.28}}, "the methods' range, as % of their mean": 8, "the resistivity over the number of defects for each 100 of all the sites, µΩ·cm": {"r²SCAN": 9.4, "PBEsol": 8.8, "LDA": 8.7}, "each element's rough share of the states at the Fermi level within the atoms' spheres, in r²SCAN, %": {"Al": 15, "Ni": 85}, "the relaxed cells, in PBEsol": {"density, g/cm³": 4.8, "the perfect crystal's density, g/cm³": 4.89, "swelling over the perfect crystal with as many sites, % by volume (unsure by 0.5 points or more)": -2.1, "the largest principal strain of any cell against the perfect crystal, at equal volumes, % (unsure by up to 2 points)": 0.9, "rms move of the atoms from their sites, Å": 0.12, "shortest and typical distance from an atom of the first element to the nearest of the second, Å": {"Ni–Ni": [2.39, 2.63], "Ni–Al": [2.3, 2.39], "Al–Al": [2.65, 2.72]}}, "the first cell": {"vectors, Å": [[-5.937, 10.258, 4.863], [11.867, 6.833, 0.006], [-1.985, 3.415, -14.586]], "atoms, Å": [["Al", -1.98, 3.41, -14.51], ["Al", -2.0, 5.72, -11.43], ["Al", 0.01, 4.59, -12.84], ["Al", -1.97, 3.42, -9.72], ["Al", -1.97, 5.69, -6.57], ["Al", 0.01, 4.56, -8.0], ["Al", 9.89, 10.19, -4.76], ["Al", -2.01, 5.75, -1.73], ["Al", 0.02, 4.53, -3.13], ["Al", -1.98, 3.44, -0.02], ["Al", -3.97, 9.14, -11.44], ["Al", -1.98, 8.01, -12.88], ["Al", 7.86, 13.66, -9.83], ["Al", -3.97, 9.14, -6.57], ["Al", -2.0, 8.0, -8.01], ["Al", -3.95, 6.83, -4.88], ["Al", -3.97, 9.26, -1.76], ["Al", -1.86, 8.07, -3.09], ["Al", -3.98, 6.87, -0.02], ["Al", -3.91, 9.11, 3.19], ["Al", -1.97, 8.0, 1.71], ["Al", -5.91, 10.26, -9.69], ["Al", -5.9, 12.53, -6.57], ["Al", -3.84, 11.38, -8.01], ["Al", -5.89, 10.28, -4.76], ["Al", -5.73, 12.38, -1.77], ["Al", 5.88, 17.06, 0.17], ["Al", -0.16, 2.17, -1.77], ["Al", -3.96, 11.41, 1.8], ["Al", 2.02, 3.39, -4.87], ["Al", 2.0, 5.72, -1.73], ["Al", 3.97, 4.5, -3.15], ["Al", 1.95, 3.42, -0.08], ["Al", -0.02, 9.16, -11.43], ["Al", 1.93, 7.96, -12.88], ["Al", 0.02, 6.88, -9.71], ["Al", 0.0, 9.13, -6.62], ["Al", 2.11, 8.05, -7.96], ["Al", 0.0, 6.82, -4.84], ["Al", 1.86, 8.07, -3.09], ["Al", -0.01, 6.93, -0.16], ["Al", -0.01, 9.11, 3.13], ["Al", 1.92, 8.01, 1.67], ["Al", -1.99, 12.81, -6.65], ["Al", -0.04, 11.43, -8.01], ["Al", -2.01, 10.29, -4.81], ["Al", -2.12, 12.39, -1.78], ["Al", 0.0, 11.28, -3.1], ["Al", -1.91, 12.48, 3.19], ["Al", 0.04, 11.4, 1.7], ["Al", -3.89, 13.68, -9.56], ["Al", 2.14, 5.65, -11.48], ["Al", -3.95, 13.69, -4.74], ["Al", 1.98, 5.71, -6.57], ["Al", -1.96, 14.81, -3.07], ["Al", -1.98, 17.02, -9.62], ["Al", 3.93, 9.12, -11.51], ["Al", 5.94, 7.92, -12.87], ["Al", 5.74, 8.04, -7.93], ["Al", 3.97, 6.86, -4.93], ["Al", 3.94, 9.32, -1.8], ["Al", 5.91, 8.0, -3.13], ["Al", 3.98, 6.85, 0.01], ["Al", 1.92, 12.5, -11.43], ["Al", 4.07, 11.51, -12.82], ["Al", 1.91, 10.24, -9.71], ["Al", 1.99, 12.52, -6.58], ["Al", 3.93, 11.18, -7.95], ["Al", 1.99, 10.27, -4.88], ["Al", 2.08, 12.48, -1.78], ["Al", 1.92, 10.27, -0.13], ["Al", 1.97, 12.49, 3.17], ["Al", 3.95, 11.4, 1.76], ["Al", -0.17, 15.89, -6.61], ["Al", 1.94, 14.8, -7.99], ["Al", -0.01, 13.71, -4.86], ["Al", 5.99, 5.7, -6.55], ["Al", 1.94, 14.81, -3.15], ["Al", 0.01, 13.61, -0.07], ["Al", 5.94, 5.68, -1.72], ["Al", 1.99, 14.74, 1.73], ["Al", 8.02, 6.8, -4.66], ["Al", 8.11, 8.99, -1.84], ["Al", 7.89, 6.83, 0.01], ["Al", 7.7, 11.51, -12.74], ["Al", 5.91, 10.27, -9.85], ["Al", 5.88, 12.52, -6.58], ["Al", 7.88, 11.4, -7.99], ["Al", 5.88, 10.23, -4.93], ["Al", 5.77, 12.49, -1.77], ["Al", 7.88, 11.37, -3.13], ["Al", 5.91, 10.3, -0.06], ["Al", 5.93, 12.52, 3.16], ["Al", 7.89, 11.26, 1.75], ["Al", 3.94, 13.63, -9.78], ["Al", 3.95, 15.94, -6.56], ["Al", 5.95, 14.8, -8.02], ["Al", 3.94, 13.63, -4.72], ["Al", 3.95, 15.93, -1.72], ["Al", 5.97, 14.8, -3.13], ["Al", 3.96, 16.13, 3.06], ["Al", 5.97, 14.8, 1.74], ["Al", 1.96, 17.07, -9.76], ["Al", 7.89, 9.1, -11.43], ["Al", 3.95, 18.22, -7.99], ["Al", 1.93, 17.09, -4.85], ["Al", 7.91, 9.06, -6.58], ["Al", 3.97, 18.24, -3.13], ["Ni", -0.01, 2.29, 0.72], ["Ni", 0.0, 4.59, -10.43], ["Ni", -1.98, 5.7, -9.0], ["Ni", 0.01, 4.52, -5.57], ["Ni", -1.98, 5.69, -4.15], ["Ni", -0.02, 4.58, -0.72], ["Ni", -1.98, 5.72, 0.7], ["Ni", -1.99, 8.05, -10.44], ["Ni", -3.91, 9.13, -9.01], ["Ni", -1.97, 7.99, -5.56], ["Ni", -3.94, 9.07, -4.17], ["Ni", -2.03, 8.11, -0.69], ["Ni", -3.88, 9.17, 0.73], ["Ni", -3.89, 11.38, -10.43], ["Ni", -5.91, 12.53, -8.98], ["Ni", -3.93, 11.44, -5.56], ["Ni", -5.96, 12.57, -4.17], ["Ni", -3.88, 11.31, -0.54], ["Ni", 0.05, 2.28, -4.19], ["Ni", -3.93, 11.37, 4.2], ["Ni", 2.0, 5.69, -4.15], ["Ni", 3.97, 4.55, -0.72], ["Ni", 1.96, 5.72, 0.7], ["Ni", 2.04, 7.94, -10.44], ["Ni", -0.11, 9.19, -9.02], ["Ni", 1.95, 7.97, -5.54], ["Ni", -0.01, 9.13, -4.27], ["Ni", 2.05, 7.99, -0.71], ["Ni", -0.08, 9.18, 0.66], ["Ni", -0.06, 11.43, -10.45], ["Ni", -1.91, 12.46, -9.07], ["Ni", -0.04, 11.42, -5.57], ["Ni", -1.95, 12.56, -4.19], ["Ni", -0.15, 11.32, -0.71], ["Ni", -1.97, 12.42, 0.73], ["Ni", -1.89, 14.73, -10.39], ["Ni", 1.93, 5.72, -13.88], ["Ni", -1.99, 14.92, -5.42], ["Ni", 2.06, 5.79, -9.02], ["Ni", 3.97, 4.54, -5.55], ["Ni", 5.94, 5.68, 0.69], ["Ni", 5.84, 7.92, -10.42], ["Ni", 3.93, 9.04, -9.16], ["Ni", 6.02, 7.9, -5.53], ["Ni", 3.94, 9.1, -4.22], ["Ni", 5.92, 8.01, -0.72], ["Ni", 3.94, 9.14, 0.7], ["Ni", 3.88, 11.36, -10.41], ["Ni", 1.92, 12.54, -9.0], ["Ni", 3.94, 11.41, -5.52], ["Ni", 1.91, 12.55, -4.18], ["Ni", 3.92, 11.5, -0.58], ["Ni", 2.04, 12.55, 0.7], ["Ni", 1.9, 14.75, -10.41], ["Ni", 0.01, 15.87, -9.02], ["Ni", 1.99, 14.81, -5.57], ["Ni", -0.08, 16.01, -4.14], ["Ni", 2.03, 14.75, -0.71], ["Ni", 5.94, 5.67, -4.14], ["Ni", 1.97, 14.81, 4.15], ["Ni", 7.86, 9.13, -4.2], ["Ni", 9.89, 7.96, -0.54], ["Ni", 7.89, 9.14, 0.54], ["Ni", 7.94, 11.36, -10.38], ["Ni", 5.89, 12.5, -9.02], ["Ni", 7.92, 11.38, -5.58], ["Ni", 5.97, 12.52, -4.18], ["Ni", 7.91, 11.41, -0.71], ["Ni", 5.86, 12.59, 0.7], ["Ni", 5.9, 14.85, -10.42], ["Ni", 3.95, 15.93, -9.0], ["Ni", 5.91, 14.81, -5.57], ["Ni", 3.94, 15.96, -4.15], ["Ni", 5.88, 14.76, -0.71], ["Ni", 3.98, 15.66, 0.66], ["Ni", 3.96, 18.23, -10.42], ["Ni", 7.89, 9.09, -13.88], ["Ni", 3.95, 18.23, -5.56], ["Ni", 7.88, 9.11, -8.99], ["Ni", 9.93, 7.96, -5.56]]}, "run_times": ["relaxations with the learned potential PET-MAD, and not DFT, 4 runs (188 to 200 atoms): 23 to 58 s each on 4 vCPUs (AMD EPYC, Intel Xeon).", "PBEsol test for moments, in VASP, 4 runs (188 to 200 atoms): 869 to 1,892 s each on 32 vCPUs (AMD EPYC, Intel Xeon).", "PBEsol relaxation, in VASP, 8 runs (188 to 200 atoms): 1,099 to 4,958 s each on 32 vCPUs (AMD EPYC, Intel Xeon).", "r²SCAN single point with optical matrix elements, in VASP, 6 runs (188 to 200 atoms): 2,378 to 3,762 s each on 32 vCPUs (AMD EPYC, Intel Xeon).", "PBEsol single point with optical matrix elements, in VASP, 6 runs (188 to 200 atoms): 1,544 to 2,650 s each on 32 vCPUs (AMD EPYC, Intel Xeon).", "LDA single point with optical matrix elements, in VASP, 6 runs (188 to 200 atoms): 1,010 to 1,877 s each on 32 vCPUs (AMD EPYC, Intel Xeon)."]}